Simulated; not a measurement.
{"formula": "TiNiSn", "space_group": "F-43m", "property": "the elastic constants, and the bulk, shear and Young's moduli", "method": {"name": "small strains, starting from the crystal as relaxed in LAK", "program": "VASP 6.6.1", "run_in": "LAK", "as_run": ["VASP strained the relaxed crystal, in LAK."], "in_general": "The cell is strained slightly along each independent direction, its atoms are relaxed, and the elastic constants are read from the stresses, in the ground state's own method and magnetic order. The moduli are Hill's means for a dense polycrystal at 0 K. They say how a perfect crystal gives at first, and nothing of when it yields or breaks. Our DFT code, VASP or ABINIT gives the forces and stresses, and our own scripts fit the constants to them. Outside our DFT code they also relax the atoms, and they correct VASP's stress for its cutoff."}, "notes": ["VASP strained the relaxed crystal, in LAK."], "structure": {"cell": {"a": 5.996}, "sites": [["Ti", "4a", 0, 0, 0], ["Ni", "4c", 0.25, 0.25, 0.25], ["Sn", "4b", 0.5, 0.5, 0.5]], "relaxed_in": "LAK", "starting_structure": "a calculated one from the Materials Project"}, "values": {"bulk_modulus_in_GPa": 127, "shear_modulus_in_GPa": 77, "Young's_modulus_in_GPa": 192}, "notes_on_the_results": {"notes": ["Elastic constants in GPa (atoms relaxed under strains of about 1%): C₁₁ = 231, C₁₂ = 74.9, C₄₄ = 76.1.", "A polycrystal, by Hill's mean: bulk modulus 127 GPa, shear modulus 77.0 GPa, Young's modulus 192 GPa, Poisson's ratio 0.25."]}, "run_times": {"this_calculation": ["The learned potential PET-OMat, finite-difference Hessian to precondition DFT's relaxation, 2 runs (3 atoms): 8 to 9 s each on 4 vCPUs (AMD EPYC).", "VASP, LAK relaxation in a fixed cell for the elastic constants, 2 runs (3 atoms, 1,024 k-points, 4 steps): 5.4 to 6.3 min each on 16 vCPUs (AMD EPYC).", "Together these used 3.1 vCPU-hours."]}}